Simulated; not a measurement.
{"formula": "K3Y3TcO8", "space_group": "R-3m", "property": "relaxed structure and formation energy", "method": {"name": "r²SCAN", "program": "dft", "known_error": "On oxides and halides in our tests, it missed measured formation enthalpies by 0.07 eV per atom and volumes by 1% on average. Its competing phases and elements may have used any of our builds. Put on one zero, their energies agreed within 0.13 meV per atom in nine of ten, but about one magnetic run in fifty ended in another state."}, "notes": ["A learned potential took the relaxation's first steps, and DFT finished it. No distortion of lower symmetry was looked for, except any that an order of spins or orbitals brings, so the crystal may be unstable against one.", "The hull is built from a list of measured and predicted phases of these elements, in the same method. Most of those were relaxed by a learned potential and then loosely by DFT, which in a few left the potential's cell as it was.", "In our tests the cohesive energies of 22 transition metals missed by 0.4 eV per atom on average, and a compound carries its elements' errors in proportion.", "The density takes Tc's mass number as 98.", "A label such as O1 counts that element's sites, in the structure's order.", "The formation energy is relative to bcc K, hcp Y (ferromagnetic in r²SCAN, unlike the real metal; the moments lower that metal by about 40 meV per Y atom), hcp Tc and O₂ molecules.", "Our list of phases has no other structure of this formula, so none was compared.", "Technetium has no stable isotope, so this crystal is radioactive.", "Its gap is called direct or indirect in the zone of the magnetic cell, which is twice as large as the crystal's primitive cell and folds its bands.", "r²SCAN can choose the wrong magnetic order, or give one to a crystal that really has none."], "caution": "Some of these results are doubtful; see the notes after them.", "structure": {"cell": {"a": 6.726, "c": 18.643}, "sites": [["K", "9d", 0.5, 0, 0.5], ["Y", "9e", 0.5, 0, 0], ["Tc", "3a", 0, 0, 0], ["O", "6c", 0, 0, 0.2723], ["O", "18h", 0.1525, 0.8475, 0.0578]], "relaxed_in": "r²SCAN", "before_relaxation": {"source": "a calculated one from the Alexandria database", "space_group": "R-3m", "cell": {"a": 6.789, "c": 18.86}, "sites": [["K", "9d", 0.5, 0, 0.5], ["Y", "9e", 0.5, 0, 0], ["Tc", "3a", 0, 0, 0], ["O", "6c", 0, 0, 0.2723], ["O", "18h", 0.153, 0.847, 0.0579]]}}, "values": {"formation_energy_eV_per_atom": -2.757, "energy_above_hull_meV_per_atom": 21, "cohesive_energy_eV_per_atom": 5.68, "band_gap_eV": 2.09, "gap_is_direct": false, "least_direct_gap_eV": 2.28, "density_g_per_cm3": 4.16, "volume_Å3_per_atom": 16.23, "magnetic_order": "antiferromagnetic", "kind_of_order_is_decided_in_this_method": true, "net_moment_μB_per_formula_unit": 0.0, "dimensions_of_bonding": 3, "is_polar": false, "nearest_neighbours_Å": {"Tc–O": 2.08, "Y–O": 2.25, "K–O": 2.76}, "neighbours": {"K": "6 O (4 at 2.76 and 2 at 2.77 Å)", "Y": "6 O (2 at 2.25 and 4 at 2.30 Å) [YO₆ octahedron, angles 75 to 105°]", "Tc": "6 O at 2.08 Å [TcO₆ octahedron, angles 84 to 96°]", "O1": "3 Y at 2.25 Å and 3 K at 2.77 Å", "O2": "1 Tc at 2.08 Å, 2 Y at 2.30 Å and 2 K at 2.76 Å"}, "shortest_distances_of_other_pairs_Å": {"K–K": 3.36, "Y–Y": 3.36, "Y–Tc": 3.36, "K–Y": 3.66, "K–Tc": 3.66}, "lowest_mixture_of_other_formulas": [{"formula": "KYO2", "space_group": "R-3m", "share_of_atoms": 0.587, "formation_energy_eV_per_atom": -3.015, "structure_is_from": "the Materials Project"}, {"formula": "Y2TcO5", "space_group": "C2/m", "share_of_atoms": 0.213, "formation_energy_eV_per_atom": -3.111, "structure_is_from": "our own calculations"}, {"formula": "K2TcO4", "space_group": "C2/m", "share_of_atoms": 0.187, "formation_energy_eV_per_atom": -1.853, "structure_is_by_analogy": true}, {"formula": "Tc", "share_of_atoms": 0.013}], "energy_above_that_mixture_meV_per_atom": 21}, "notes_on_the_results": {"notes": ["Through its 6 O, Y shares edges with 4 Y and 2 Tc. Through its 6 O, Tc shares edges with 6 Y. That count leaves out K.", "Without a U, the gap in r²SCAN of a compound with moments on an open d shell can be several times too narrow."]}, "run_times": {"relaxation_and_ground_state": ["The learned potential PET-MAD, first guess at the structure, which DFT may not use (15 atoms): 20 s on 4 vCPUs (Intel Xeon).", "r²SCAN single point, 5 runs: from 9 s (15 atoms, 50 k-points, light settings) to 28 s (30 atoms, 25 k-points, spin-polarised, light settings) on 4 vCPUs (Intel Xeon), summing to 81 s.", "r²SCAN single point, 5 runs (spin-polarised): from 8 s (30 atoms, 32 k-points, light settings) to 47 s (30 atoms, 100 k-points) on 16 vCPUs, summing to 97 s.", "r²SCAN relaxation (15 atoms, 50 k-points, spin-polarised, 6 steps): 5 s on 16 vCPUs (AMD EPYC).", "r²SCAN single point with band energies, 2 runs (30 atoms, 100 k-points, spin-polarised): 81 s (bands at 69 k-points) and 81 s (bands at 43 k-points) on 16 vCPUs (Intel Xeon).", "Together these used 77 vCPU-minutes."]}}